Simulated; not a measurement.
{"film": "hydrogenated amorphous silicon nitride (SiN:H) with 20% H", "guest": "Os", "method": "Plane-wave PAW DFT in our DFT code, at Γ, in fixed periodic cells with one added atom of the guest. Many starts were proposed by a learned potential, and r²SCAN found every structure here, with a cutoff of 330 eV, coarse grids and a held total spin. Energies are single points at those structures, with a free spin and the program's search for lower electronic states, in r²SCAN, r²SCAN+rVV10 and PBEsol at 570 eV, and in HSE06 and DD-PBE0 at 510 eV. (The cutoffs are smooth, and the program's warnings quote their upper ends, 10% higher.) Another method may prefer another site, spin or path than r²SCAN's. DD-PBE0 is PBE0 with 1/ε∞ of exact exchange, here 0.28. A full shell with a wide gap was tested for a magnetic state only in r²SCAN. There is no spin–orbit coupling, and no thermal or zero-point term. A cell's highest filled and lowest empty Kohn–Sham levels are given where they lie at the guest, shifted for its images, which can put them outside the gap.", "cells": "The film is modelled by 5 periodic cells, with no surface, which were chosen from 12 for a low energy and a wide gap. Each was built from chosen groups, with no dangling bond, by Wooten, Winer and Weaire's bond switching on our own rough springs, at a chosen 2.5 g/cm³, so its chemistry is assumed, and a deposited film has more defects. The learned potential PET-MAD-S 1.6 then relaxed each, with or without a brief anneal, and kept whichever of 40 or more local disturbances lowered it, and r²SCAN+rVV10 relaxed it to zero stress. This record uses 4 of them. Once relaxed, the fourth has one twofold N.", "check_against_measurements": "We found no measured energy of solution or charge level to check these against. Ten ions' bonds in silica, two silicate glasses and As₂Se₃ were a mean of 3.7% from those in X-ray absorption, and mostly too long, which missed our mark of 3%. The measured ions have compensating charges nearby, which these lack, and six are in a glass of another composition.", "known_errors": "Cells scatter by a median 0.14 eV, and in 10 trials another seed's first search moved the stablest energy by a mean of 0.15 eV (each about 6% of a typical one), and at worst by 0.65 eV. In cells four times as large, 9 energies at charge +1 moved by a mean of 0.02 eV (about 1%), 16 at +2 by 0.10 eV (2%), and 10 at higher charges by 0.25 eV (5%), and at worst by 0.53 eV. About a tenth of charged sites have a potential that is centred away from the guest, and can be further off. VASP's r²SCAN, at the same structures, differed from 21 energies of solution by a mean of 0.04 eV (1.5%). A search twice as hard found a site over 0.1 eV lower for 16 of 81 charges, and ended that much higher for 3. Real films have rarer and deeper sites, and other defects, than a few small cells do, and their density may differ.", "film_alone": {"atoms_in_a_cell": {"Si": 44, "N": 62, "H": 26}, "density_g_per_cm3": 2.55, "r²SCAN_permittivity_at_Γ_as_a_median_of_three_cells": {"static": 6.71, "optical": 3.53}, "gap_at_Γ_eV": {"r²SCAN": 4.3, "r²SCAN+rVV10": 4.19, "PBEsol": 3.71, "HSE06": 5.17, "DD-PBE0": 6.19}, "flaws_summed_over_these_cells": {"N with 4 bonds": 1, "N with 2 bonds": 1}}, "definitions": "An energy of solution is that of moving one atom from its own crystal (hcp Os, relaxed in each semilocal method on a dense mesh), or from the vacuum, to the lowest site found in a cell. Any electrons go to or from the middle of that method's gap. A real contact sets another Fermi level, and each eV higher adds the charge × 1 eV, so a negative energy needn't mean that the metal dissolves. A charge is the whole cell's, and needn't be the guest's oxidation state. Its images are corrected by Kumagai and Oba's scheme. Charges from −1 to +4 were tried. A learned potential relaxed over 100 starts in a cell, in its voids and its bonds, and at each charge r²SCAN relaxed the lowest few and some others. In cell 4 r²SCAN also started from low sites found there for Ir. In cell 1 r²SCAN also started from low sites found there for Fe. The guest replaces no atom, so a slow reaction with the film could end lower. A charge has values only if r²SCAN leaves no loose electron, hole or spin in the film in at least half of the cells, though the film's own bonds may take up or give a pair of electrons. A level under 0 or over the gap lies in a band. Two of the film's atoms count as bonded up to 0.33 Å over their covalent radii's sum, unless both are Si, Ge, B or P and they share two or more N, O or C neighbours. A bond is listed as broken or made only if their distance also changes by over 0.5 Å, and a metal's contacts with metals, Si or Ge aren't listed.", "stablest_charge_at_mid-gap": {"r²SCAN": "0", "r²SCAN+rVV10": "0", "PBEsol": "0", "HSE06": "0", "DD-PBE0": "0"}, "its_mean_energy_of_solution_eV": {"from_its_crystal": {"r²SCAN": 2.11, "r²SCAN+rVV10": 2.12, "PBEsol": 2.05}, "from_the_free_atom": {"r²SCAN": -5.98, "r²SCAN+rVV10": -6.45, "PBEsol": -7.42, "HSE06": -5.49, "DD-PBE0": -5.4}}, "references'_moments_μB": {"the_free_atom": 4.0}, "mean_charge_levels_over_the_valence_edge_eV": {"r²SCAN": {"+4/+3": -0.77, "+3/+2": -0.67, "+2/0": 0.8, "0/−1": 2.77}, "r²SCAN+rVV10": {"+4/+3": -0.77, "+3/+2": -0.65, "+2/0": 0.81, "0/−1": 2.76}, "PBEsol": {"+4/+3": -0.88, "+3/+2": -0.73, "+2/0": 0.67, "0/−1": 2.76}, "HSE06": {"+4/+3": -0.19, "+3/+2": -0.14, "+2/0": 1.43, "0/−1": 3.49}, "DD-PBE0": {"+4/+3": 0.34, "+3/+2": 0.36, "+2/0": 1.96, "0/−1": 4.04}}, "methods_agree_on": {"the_stablest_charge": true, "the_sign_from_its_crystal": true, "the_sign_from_the_free_atom": true}, "by_charge": {"−1": {"mean_from_its_crystal_eV": {"r²SCAN": 2.73, "r²SCAN+rVV10": 2.79, "PBEsol": 2.95}, "mean_from_the_free_atom_eV": {"r²SCAN": -5.35, "r²SCAN+rVV10": -5.78, "PBEsol": -6.52, "HSE06": -4.58, "DD-PBE0": -4.46}, "r²SCAN_lowest_sites": {"cell 1": {"from_its_crystal_eV": 2.62, "charge_correction_in_that_eV": 0.25, "film's_bonds_changed": {"broken": {"Si–H": 2, "Si–N": 1}}, "neighbours_Å": "H 1.60, H 1.62, H 1.97, N 2.01, Si 2.24", "guest's_Bader_charge_e": -0.65, "cell's_moment_μB": 1.0, "guest's_Hirshfeld_moment_μB": 0.26, "highest_filled_level": {"over_the_film's_valence_edge_eV": 2.42, "share_on_the_guest": 0.25}, "lowest_empty_level": {"over_the_film's_valence_edge_eV": 3.93, "share_on_the_guest": 0.31}, "atoms_within_3.6_Å_of_the_guest_xyz": "H -0.29 -1.07 1.15; H 1.59 0.27 -0.04; H -0.02 1.09 -1.64; N -1.62 -0.70 -0.96; Si -0.84 1.75 1.12; Si 1.41 0.19 1.84; Si -1.43 0.56 -2.06; H 1.75 0.89 -1.92; H -1.00 -2.63 -1.47; H 2.58 1.88 0.80; N -1.80 1.33 2.50; N 2.60 1.47 1.72; N -1.90 2.87 0.29; H -0.22 -1.92 2.87; H 1.73 -3.01 -0.01; N 2.46 -1.23 2.15; Si -3.24 -1.07 -0.76; N 0.58 0.45 3.47"}, "cell 2": {"from_its_crystal_eV": 3.25, "charge_correction_in_that_eV": 0.24, "film's_bonds_changed": {"broken": {"Si–H": 1, "Si–N": 1, "N–H": 1}, "made": {"Si–N": 1, "Si–H": 1}}, "neighbours_Å": "H 1.58, H 1.80, N 2.11, Si 2.27, N 2.28, N 2.34, N 2.68", "guest's_Bader_charge_e": 0.02, "cell's_moment_μB": 1.0, "guest's_Hirshfeld_moment_μB": 0.65, "highest_filled_level": {"over_the_film's_valence_edge_eV": 2.02, "share_on_the_guest": 0.37}, "lowest_empty_level": {"over_the_film's_valence_edge_eV": 3.33, "share_on_the_guest": 0.5}, "atoms_within_3.6_Å_of_the_guest_xyz": "H -0.66 -0.68 1.26; H 0.36 0.58 -1.67; N -0.24 1.65 1.29; Si 1.52 -0.74 1.51; N 0.16 -1.80 -1.40; N -2.21 0.42 -0.66; N 2.04 1.66 -0.50; H -2.44 1.17 -0.01; Si 0.98 2.52 0.59; Si 1.81 -2.06 -0.81; Si -2.84 -1.15 0.00; N 1.80 -2.39 0.87; N -1.82 -2.58 0.27; Si 0.59 1.18 -3.00; Si 3.29 0.51 -0.32; Si -0.17 -1.37 -3.09; Si -2.22 0.87 -2.40; N 3.04 0.29 1.46; N 3.16 -1.01 -1.17; Si -1.21 2.06 2.57; N 1.02 -1.08 3.19; Si -0.94 -3.23 -1.07; N -1.75 -0.68 -2.99"}, "cell 3": {"from_its_crystal_eV": 3.42, "charge_correction_in_that_eV": 0.25, "film's_bonds_changed": {"broken": {"Si–N": 1, "Si–H": 1}, "made": {"Si–N": 1}}, "neighbours_Å": "H 1.63, N 2.12, N 2.21, Si 2.25, Si 2.29", "guest's_Bader_charge_e": -0.82, "cell's_moment_μB": 1.0, "guest's_Hirshfeld_moment_μB": 0.7, "highest_filled_level": {"over_the_film's_valence_edge_eV": 2.31, "share_on_the_guest": 0.48}, "lowest_empty_level": {"over_the_film's_valence_edge_eV": 4.03, "share_on_the_guest": 0.44}, "atoms_within_3.6_Å_of_the_guest_xyz": "H 0.67 -0.74 1.29; N -0.80 1.72 -0.97; N 0.74 -0.12 -2.08; Si -2.03 -0.76 0.58; Si 0.62 -2.18 -0.29; H -0.68 2.43 -0.25; H -1.34 0.07 2.57; H 1.86 1.37 1.76; Si 2.37 -0.64 -1.64; Si 0.52 1.71 -2.39; N -1.88 -0.73 2.29; N 3.02 0.46 -0.44; N -0.36 -2.64 -1.74; Si -0.16 -1.40 -2.94; N 2.34 -2.22 -0.95; N 1.57 2.71 -1.30; H 0.42 -3.33 0.61; N -2.32 -2.53 0.36"}, "cell 4": {"from_its_crystal_eV": 1.64, "charge_correction_in_that_eV": 0.28, "film's_bonds_changed": {"broken": {"Si–N": 3, "Si–H": 2}, "made": {"Si–N": 2, "Si–H": 1}}, "neighbours_Å": "H 1.65, N 2.13, Si 2.26, Si 2.30", "guest's_Bader_charge_e": -0.83, "cell's_moment_μB": 1.0, "guest's_Hirshfeld_moment_μB": 0.84, "highest_filled_level": {"over_the_film's_valence_edge_eV": 2.0, "share_on_the_guest": 0.61}, "lowest_empty_level": {"over_the_film's_valence_edge_eV": 3.46, "share_on_the_guest": 0.62}, "atoms_within_3.6_Å_of_the_guest_xyz": "H -0.61 -0.88 -1.25; N 1.26 1.40 1.01; Si 1.73 -1.01 -1.04; Si -0.34 1.68 -1.52; N -1.79 -1.54 1.76; H -2.46 -1.35 1.01; N 0.36 0.25 3.11; N 0.61 -2.42 1.95; N -0.09 3.16 -0.53; Si 1.29 2.92 0.45; N 3.21 -0.22 -0.52; Si 1.72 1.18 2.59; H -1.72 1.92 -2.10; N 1.93 -0.75 -2.73; Si -0.94 -2.97 1.49; N 1.90 -2.82 -0.72; N 0.73 1.76 -2.94; N -1.16 -3.40 -0.21"}}}, "0": {"mean_from_its_crystal_eV": {"r²SCAN": 2.11, "r²SCAN+rVV10": 2.12, "PBEsol": 2.05}, "mean_from_the_free_atom_eV": {"r²SCAN": -5.98, "r²SCAN+rVV10": -6.45, "PBEsol": -7.42, "HSE06": -5.49, "DD-PBE0": -5.4}, "r²SCAN_lowest_sites": {"cell 1": {"from_its_crystal_eV": 2.21, "film's_bonds_changed": {"broken": {"Si–H": 2, "Si–N": 1}}, "neighbours_Å": "H 1.60, H 1.61, H 1.96, N 2.00, Si 2.15", "guest's_Bader_charge_e": -0.71, "cell's_moment_μB": 0, "lowest_empty_level": {"over_the_film's_valence_edge_eV": 2.89, "share_on_the_guest": 0.32}, "atoms_within_3.6_Å_of_the_guest_xyz": "H -0.28 -1.07 1.16; H 1.55 0.43 -0.05; H -0.03 1.06 -1.65; N -1.58 -0.76 -0.97; Si -1.07 1.53 1.07; Si 1.45 0.12 1.85; Si -1.44 0.51 -2.08; H 1.78 0.95 -1.96; H -0.99 -2.71 -1.49; H 2.78 1.73 0.82; N -1.80 1.30 2.55; N -1.89 2.81 0.30; N 2.67 1.35 1.74; Si -3.21 -1.13 -0.76; N 2.45 -1.32 2.14; N 0.59 0.42 3.45; H -0.23 -1.95 2.93; H 1.75 -3.10 0.01"}, "cell 2": {"from_its_crystal_eV": 2.82, "film's_bonds_changed": {"broken": {"Si–N": 1, "N–H": 1}, "made": {"Si–N": 1}}, "neighbours_Å": "H 1.61, H 1.67, N 2.13, N 2.21, N 2.23, N 2.29", "guest's_Bader_charge_e": 0.6, "cell's_moment_μB": 0, "highest_filled_level": {"over_the_film's_valence_edge_eV": 0.54, "share_on_the_guest": 0.55}, "lowest_empty_level": {"over_the_film's_valence_edge_eV": 3.72, "share_on_the_guest": 0.44}, "atoms_within_3.6_Å_of_the_guest_xyz": "H -0.26 1.37 -0.80; H -0.40 -1.00 1.27; N -0.29 1.35 1.62; N -2.19 0.06 -0.30; N 1.81 1.29 -0.11; N 0.09 -2.00 -1.10; Si 1.36 -0.96 1.84; Si 0.46 0.84 -2.41; H -2.46 0.81 0.35; Si 0.90 2.33 1.01; Si 1.73 -2.36 -0.54; Si -2.34 0.57 -2.08; Si 3.18 0.22 0.03; Si -0.30 -1.63 -2.78; N 1.58 -2.58 1.15; Si -2.98 -1.46 0.34; N -1.08 1.55 -2.81; N 0.40 3.35 -0.30; N 2.88 0.03 1.82; N 3.06 -1.29 -0.83; N -1.89 -0.96 -2.68; N -1.89 -2.82 0.61; N 0.70 -0.46 -3.47"}, "cell 3": {"from_its_crystal_eV": 2.62, "film's_bonds_changed": {"broken": {"Si–N": 1}, "made": {"Si–N": 1}}, "neighbours_Å": "H 1.65, N 2.10, N 2.11, Si 2.26", "guest's_Bader_charge_e": -0.4, "cell's_moment_μB": 0, "highest_filled_level": {"over_the_film's_valence_edge_eV": 0.63, "share_on_the_guest": 0.64}, "lowest_empty_level": {"over_the_film's_valence_edge_eV": 3.43, "share_on_the_guest": 0.41}, "atoms_within_3.6_Å_of_the_guest_xyz": "H 0.89 -0.91 1.05; N -0.75 1.72 -0.94; N 0.79 -0.06 -1.95; Si -2.10 -0.75 0.36; Si 0.70 -2.19 -0.34; H -0.65 2.44 -0.23; N -1.60 -0.53 2.03; H -0.90 -1.24 2.22; Si 0.61 1.77 -2.37; H 2.00 1.46 1.74; Si 2.49 -0.56 -1.63; N -0.27 -2.59 -1.78; N 3.11 0.55 -0.44; Si -0.08 -1.33 -2.96; N 2.41 -2.13 -0.93; N -2.30 -2.49 0.22; H 0.49 -3.33 0.56; N 1.65 2.77 -1.29; N -3.52 0.32 0.23"}, "cell 4": {"from_its_crystal_eV": 0.79, "film's_bonds_changed": {"broken": {"Si–H": 3, "Si–N": 4}, "made": {"Si–N": 4, "Si–H": 1}}, "neighbours_Å": "H 1.58, H 1.62, N 2.09, Si 2.33, N 2.64", "guest's_Bader_charge_e": -0.34, "cell's_moment_μB": 0, "highest_filled_level": {"over_the_film's_valence_edge_eV": 0.49, "share_on_the_guest": 0.54}, "lowest_empty_level": {"over_the_film's_valence_edge_eV": 3.41, "share_on_the_guest": 0.35}, "atoms_within_3.6_Å_of_the_guest_xyz": "H 1.02 1.12 -0.43; H 0.93 -1.21 0.54; N -1.42 1.50 0.28; Si 0.97 0.48 2.06; Si 1.60 -1.36 -1.21; Si -2.50 0.21 0.39; N -1.93 -1.30 1.25; H 0.81 1.49 -2.23; Si -0.55 -1.86 2.13; N -2.90 -0.33 -1.23; N 2.66 0.54 1.63; N 0.28 -0.77 3.08; N 3.25 -0.93 -0.69; Si -1.24 3.21 0.37; N -0.98 -0.72 -3.32; N 1.54 -3.10 -0.89"}}}, "+1": {"mean_from_its_crystal_eV": {"r²SCAN": 3.49, "r²SCAN+rVV10": 3.42, "PBEsol": 3.35}, "mean_from_the_free_atom_eV": {"r²SCAN": -4.6, "r²SCAN+rVV10": -5.14, "PBEsol": -6.11, "HSE06": -4.23, "DD-PBE0": -4.16}, "r²SCAN_lowest_sites": {"cell 1": {"from_its_crystal_eV": 4.17, "charge_correction_in_that_eV": 0.23, "film's_bonds_changed": {"broken": {"Si–H": 2, "Si–N": 1}}, "neighbours_Å": "H 1.61, H 1.62, H 1.92, N 2.04, Si 2.20", "guest's_Bader_charge_e": -0.48, "cell's_moment_μB": 1.0, "guest's_Hirshfeld_moment_μB": 0.48, "lowest_empty_level": {"over_the_film's_valence_edge_eV": 0.7, "share_on_the_guest": 0.36}, "atoms_within_3.6_Å_of_the_guest_xyz": "H -0.12 -1.14 1.14; H 0.89 1.34 0.20; H -0.18 0.96 -1.65; N -1.69 -0.81 -0.78; Si -1.36 1.27 1.17; Si 1.33 -0.09 2.01; Si -1.62 0.39 -2.00; N 2.32 0.32 -2.15; H 2.15 1.31 -2.18; H 2.87 1.37 0.99; N -2.10 2.58 0.42; N 2.57 1.10 1.92; N -1.99 1.02 2.67; H -1.12 -2.96 -1.48; N 2.27 -1.55 2.26; N 0.43 0.22 3.56"}, "cell 2": {"from_its_crystal_eV": 4.12, "charge_correction_in_that_eV": 0.25, "film's_bonds_changed": {"broken": {"Si–H": 1}}, "neighbours_Å": "H 1.60, N 2.14, N 2.19, N 2.20, N 2.33, Si 2.33, Si 2.50", "guest's_Bader_charge_e": 0.13, "cell's_moment_μB": 1.0, "guest's_Hirshfeld_moment_μB": 0.54, "highest_filled_level": {"over_the_film's_valence_edge_eV": 0.76, "share_on_the_guest": 0.37}, "lowest_empty_level": {"over_the_film's_valence_edge_eV": 1.82, "share_on_the_guest": 0.43}, "atoms_within_3.6_Å_of_the_guest_xyz": "H -0.69 -0.71 1.25; N -0.49 1.81 1.04; N 1.75 1.00 -0.85; N -2.10 0.19 -0.63; N 0.33 -1.86 -1.36; Si 1.60 -0.85 1.46; Si 1.07 2.23 0.32; H -1.18 2.32 0.46; H -2.53 0.90 -0.04; Si 1.08 1.05 -2.57; Si -2.77 -1.37 -0.04; Si 1.99 -2.25 -0.91; Si -2.00 0.68 -2.35; N 1.89 -2.48 0.78; N -1.69 -2.73 0.22; N -0.57 1.63 -2.75; Si 0.02 -1.44 -3.06; N 3.14 0.17 1.26; Si 3.41 0.29 -0.50; N -1.58 -0.81 -3.04; Si -1.20 2.03 2.63; N 1.16 -1.20 3.13; Si -0.79 -3.33 -1.11"}, "cell 3": {"from_its_crystal_eV": 3.54, "charge_correction_in_that_eV": 0.24, "film's_bonds_changed": {"broken": {"Si–H": 1, "Si–N": 1}}, "neighbours_Å": "H 1.58, N 1.95, N 2.23, N 2.26, Si 2.32, N 2.56", "guest's_Bader_charge_e": -0.06, "cell's_moment_μB": 1.0, "guest's_Hirshfeld_moment_μB": 0.61, "highest_filled_level": {"over_the_film's_valence_edge_eV": -0.22, "share_on_the_guest": 0.34}, "lowest_empty_level": {"over_the_film's_valence_edge_eV": 1.09, "share_on_the_guest": 0.5}, "atoms_within_3.6_Å_of_the_guest_xyz": "H 1.15 -0.95 -0.54; N -1.93 -0.23 -0.16; N 1.94 1.11 0.09; N -0.10 0.72 -2.14; Si 0.53 -0.76 2.12; Si -0.17 -2.08 -1.14; N -0.80 1.83 1.60; H 1.79 1.66 0.95; H -2.41 -1.12 -0.22; H -1.64 1.27 1.76; H 0.77 0.51 -2.62; N -1.73 2.44 -0.90; Si -2.77 1.01 -1.04; N 2.31 -0.85 1.99; Si 3.11 -0.16 0.61; Si -0.47 2.37 -2.11; H 1.16 -2.73 -1.33; N -0.73 -1.67 -2.76; H 1.08 -3.09 0.67; H -2.33 -2.03 1.44; Si -1.28 -0.12 -3.19; Si -1.21 3.19 0.61; N -0.41 -2.12 2.75; N 3.26 -0.85 -1.00; N 0.26 0.35 3.50; Si 2.35 2.46 -1.11"}, "cell 4": {"from_its_crystal_eV": 2.11, "charge_correction_in_that_eV": 0.22, "film's_bonds_changed": {"broken": {"Si–N": 3, "Si–H": 2}, "made": {"Si–N": 2, "Si–H": 1}}, "neighbours_Å": "H 1.62, N 1.99, N 2.23, N 2.35, Si 2.47", "guest's_Bader_charge_e": 0.18, "cell's_moment_μB": 1.0, "guest's_Hirshfeld_moment_μB": 0.7, "highest_filled_level": {"over_the_film's_valence_edge_eV": -0.23, "share_on_the_guest": 0.33}, "lowest_empty_level": {"over_the_film's_valence_edge_eV": 1.19, "share_on_the_guest": 0.58}, "atoms_within_3.6_Å_of_the_guest_xyz": "H -0.64 -0.46 -1.42; N 1.31 1.47 0.32; N 0.31 0.25 2.19; N -1.71 -1.31 0.94; Si 1.68 -0.98 -1.52; Si -0.47 1.61 -1.85; H -2.48 -1.24 0.27; N 0.56 -2.44 1.33; Si 1.77 1.25 1.95; Si 0.63 -1.39 2.68; Si -1.00 -2.92 0.82; Si 1.24 3.03 -0.20; N 3.13 -0.16 -1.10; N -0.23 3.15 -1.05; H -1.88 1.53 -2.32; Si -0.94 1.06 3.24; N 1.80 -2.76 -1.29"}}}, "+2": {"mean_from_its_crystal_eV": {"r²SCAN": 4.81, "r²SCAN+rVV10": 4.69, "PBEsol": 4.41}, "mean_from_the_free_atom_eV": {"r²SCAN": -3.28, "r²SCAN+rVV10": -3.87, "PBEsol": -5.05, "HSE06": -3.17, "DD-PBE0": -3.13}, "r²SCAN_lowest_sites": {"cell 1": {"from_its_crystal_eV": 6.46, "charge_correction_in_that_eV": 0.92, "film's_bonds_changed": {"broken": {"Si–H": 1}}, "neighbours_Å": "H 1.59, H 1.75, N 2.17, N 2.21, N 2.30, Si 2.34", "guest's_Bader_charge_e": 0.21, "cell's_moment_μB": 0, "lowest_empty_level": {"over_the_film's_valence_edge_eV": 1.31, "share_on_the_guest": 0.29}, "atoms_within_3.6_Å_of_the_guest_xyz": "H -1.25 0.45 0.89; H 0.17 -0.02 1.74; N 0.25 -0.19 -2.15; N 2.06 0.74 -0.31; N -1.84 -1.16 -0.75; Si 0.83 -2.10 0.61; H -1.80 1.25 -1.32; Si -0.49 -1.75 -1.83; H 1.22 -0.38 -2.41; H -1.95 -1.95 -0.09; Si 1.68 2.47 -0.53; N 2.41 -1.50 1.09; N 0.33 -2.94 -0.89; Si 2.84 0.19 1.20; N 0.60 3.06 0.65; Si -0.17 1.41 -2.86; N -1.75 1.45 -2.31; H -0.34 3.28 0.33; Si 0.72 0.86 3.22; N 0.93 2.56 -2.16"}, "cell 2": {"from_its_crystal_eV": 5.36, "charge_correction_in_that_eV": 0.98, "film's_bonds_changed": {"broken": {"Si–H": 1}}, "neighbours_Å": "H 1.58, N 2.08, N 2.11, N 2.13, N 2.30", "guest's_Bader_charge_e": 0.45, "cell's_moment_μB": 0, "highest_filled_level": {"over_the_film's_valence_edge_eV": -0.69, "share_on_the_guest": 0.57}, "lowest_empty_level": {"over_the_film's_valence_edge_eV": 1.25, "share_on_the_guest": 0.41}, "atoms_within_3.6_Å_of_the_guest_xyz": "H -0.43 -0.86 1.25; N 1.75 0.93 -0.66; N -2.07 0.08 -0.42; N -0.40 1.78 1.10; N 0.34 -1.87 -1.29; Si 1.62 -0.88 1.56; Si 1.15 2.29 0.45; H -1.08 2.31 0.55; H -2.52 0.78 0.17; Si 1.14 1.00 -2.44; N -0.53 1.53 -2.45; Si -2.01 0.60 -2.18; Si 2.00 -2.27 -0.83; Si -2.81 -1.48 0.08; N 1.87 -2.48 0.87; N -1.66 -2.77 0.33; Si 0.02 -1.46 -2.99; N 3.12 0.15 1.39; N -1.58 -0.85 -2.92; Si 3.45 0.25 -0.37; Si -1.15 2.01 2.70; Si -0.77 -3.36 -1.02"}, "cell 3": {"from_its_crystal_eV": 3.74, "charge_correction_in_that_eV": 0.94, "film's_bonds_changed": {"broken": {"Si–H": 1}}, "neighbours_Å": "H 1.61, H 1.62, N 2.13, N 2.18, N 2.23, Si 2.34, N 2.35", "guest's_Bader_charge_e": 0.3, "cell's_moment_μB": 0, "lowest_empty_level": {"over_the_film's_valence_edge_eV": 2.3, "share_on_the_guest": 0.32}, "atoms_within_3.6_Å_of_the_guest_xyz": "H -0.68 0.21 1.44; H 0.96 -1.30 -0.07; N -1.99 -0.69 -0.27; N 0.08 0.48 -2.13; N 1.96 1.05 0.19; Si -0.96 -1.91 -0.94; N -1.30 1.87 -0.59; Si 0.52 -0.78 2.23; H 1.81 1.58 1.06; H -2.45 -0.99 0.58; H 0.91 0.16 -2.63; Si -0.27 2.15 -2.01; Si -2.70 0.76 -0.97; Si 3.12 -0.24 0.72; N 2.28 -0.89 2.11; N -0.97 -1.77 -2.63; Si -1.20 3.09 0.74; N -1.28 2.26 2.20; Si -1.29 -0.19 -3.18; H 1.00 -3.20 0.80; N 3.27 -0.94 -0.88; Si 2.43 2.39 -0.96"}, "cell 4": {"from_its_crystal_eV": 3.68, "charge_correction_in_that_eV": 0.86, "film's_bonds_changed": {"broken": {"Si–H": 3, "Si–N": 4}, "made": {"Si–N": 4, "Si–H": 1}}, "neighbours_Å": "H 1.58, H 1.62, N 1.95, Si 2.33, N 2.33", "guest's_Bader_charge_e": 0.15, "cell's_moment_μB": 0, "lowest_empty_level": {"over_the_film's_valence_edge_eV": 0.95, "share_on_the_guest": 0.46}, "atoms_within_3.6_Å_of_the_guest_xyz": "H -0.66 -1.43 -0.12; H 1.22 0.10 -1.06; N -1.81 0.70 0.22; Si 0.47 -0.22 2.27; N 1.94 -0.16 1.28; Si 1.19 -1.97 -1.27; H 0.64 1.06 -2.44; N -0.23 2.89 0.97; Si -3.00 -0.60 0.39; Si -1.82 2.51 0.32; Si 2.73 1.48 1.03; N 2.82 -1.72 -0.76; N -0.36 -1.48 3.05; N 0.21 0.81 -3.32; N 2.24 2.58 -0.20; Si 2.91 -1.68 0.95; N 0.14 1.08 3.31; N -2.57 -2.05 1.30"}}}, "+3": {"mean_from_its_crystal_eV": {"r²SCAN": 7.63, "r²SCAN+rVV10": 7.44, "PBEsol": 7.0}, "mean_from_the_free_atom_eV": {"r²SCAN": -0.46, "r²SCAN+rVV10": -1.13, "PBEsol": -2.46, "HSE06": -0.45, "DD-PBE0": -0.39}, "r²SCAN_lowest_sites": {"cell 1": {"from_its_crystal_eV": 8.85, "charge_correction_in_that_eV": 2.1, "film's_bonds_changed": "none", "neighbours_Å": "N 2.03, N 2.11, N 2.13, N 2.14, N 2.35, N 2.47", "guest's_Bader_charge_e": 1.19, "cell's_moment_μB": 1.0, "guest's_Hirshfeld_moment_μB": 0.73, "highest_filled_level": {"over_the_film's_valence_edge_eV": -1.4, "share_on_the_guest": 0.64}, "lowest_empty_level": {"over_the_film's_valence_edge_eV": -0.18, "share_on_the_guest": 0.62}, "atoms_within_3.6_Å_of_the_guest_xyz": "N -1.89 -0.02 -0.74; N 0.11 1.92 0.87; N 1.59 -0.98 1.03; N 1.20 1.23 -1.28; N -0.36 -1.87 -1.38; H 1.06 -1.84 1.19; N -1.44 -0.51 1.94; H 2.03 1.28 -0.65; Si -1.43 1.36 1.71; H -0.73 -2.61 -0.79; Si -2.56 -1.09 0.64; Si 0.40 2.81 -0.64; Si -1.68 -1.00 -2.18; Si -2.29 1.69 -0.90; N 2.16 -1.30 -1.85; Si 2.80 -1.45 -0.20; Si 2.03 0.26 -2.59; Si 1.56 2.22 1.89; N -1.15 2.86 -1.33; Si 1.82 -0.48 2.80; N 1.07 1.02 3.04; N -2.82 1.85 0.75; Si 0.96 -2.42 -2.38"}, "cell 2": {"from_its_crystal_eV": 8.22, "charge_correction_in_that_eV": 2.14, "film's_bonds_changed": {"broken": {"Si–H": 1}}, "neighbours_Å": "H 1.58, N 2.11, N 2.21, N 2.25, N 2.30, N 2.35, Si 2.37", "guest's_Bader_charge_e": 0.61, "cell's_moment_μB": 1.0, "guest's_Hirshfeld_moment_μB": 0.55, "lowest_empty_level": {"over_the_film's_valence_edge_eV": -0.22, "share_on_the_guest": 0.46}, "atoms_within_3.6_Å_of_the_guest_xyz": "H -0.66 -0.16 1.43; N 0.48 -1.43 -1.47; N 1.56 1.30 -0.85; N -0.27 2.00 0.99; N -2.06 0.75 -0.69; N -1.37 -1.90 0.18; Si 1.78 -0.41 1.51; H -0.98 2.36 0.34; Si -2.77 -0.78 -0.09; H -2.47 1.48 -0.11; N 2.00 -1.98 0.72; Si 1.16 2.72 0.26; Si 2.16 -1.81 -0.99; Si -0.68 -2.84 -1.19; Si 1.09 1.54 -2.63; Si 0.09 -0.96 -3.18; Si -1.95 1.20 -2.42; N -1.50 -0.33 -3.02; N 3.14 0.69 1.20; N -1.46 -1.38 2.79; N 1.26 -0.72 3.12; Si -1.22 -2.72 1.78; Si 3.44 0.76 -0.57; N -0.52 2.13 -2.83"}, "cell 3": {"from_its_crystal_eV": 6.48, "charge_correction_in_that_eV": 1.95, "film's_bonds_changed": {"broken": {"Si–H": 1}}, "neighbours_Å": "H 1.61, H 1.62, N 2.12, N 2.18, N 2.24, Si 2.33, N 2.35", "guest's_Bader_charge_e": 0.32, "cell's_moment_μB": 1.0, "atoms_within_3.6_Å_of_the_guest_xyz": "H -0.67 0.22 1.45; H 0.97 -1.29 -0.06; N -2.00 -0.67 -0.27; N 0.06 0.45 -2.13; N 1.96 1.06 0.19; Si -0.97 -1.90 -0.93; N -1.29 1.88 -0.57; Si 0.53 -0.76 2.24; H 1.81 1.59 1.07; H -2.46 -0.97 0.58; H 0.90 0.15 -2.62; Si -0.26 2.13 -1.99; Si -2.70 0.78 -0.96; Si 3.13 -0.23 0.72; N 2.29 -0.87 2.11; N -1.03 -1.80 -2.64; H 1.00 -3.17 0.81; Si -1.21 3.11 0.76; N -1.26 2.29 2.22; Si -1.31 -0.20 -3.19; N 3.27 -0.93 -0.88; Si 2.44 2.40 -0.95"}, "cell 4": {"from_its_crystal_eV": 6.96, "charge_correction_in_that_eV": 1.88, "film's_bonds_changed": {"broken": {"Si–N": 3, "Si–H": 2}, "made": {"Si–N": 2, "Si–H": 1}}, "neighbours_Å": "H 1.63, N 1.93, N 2.18, N 2.20, N 2.29", "guest's_Bader_charge_e": 0.61, "cell's_moment_μB": 1.0, "guest's_Hirshfeld_moment_μB": 0.01, "atoms_within_3.6_Å_of_the_guest_xyz": "H -0.48 -0.63 -1.42; N 1.12 1.56 0.19; N 0.19 0.46 2.13; N 0.37 -1.94 0.95; N -1.86 -1.11 0.75; Si 1.62 -0.93 -1.73; Si -0.57 1.68 -2.04; H 1.27 -2.34 0.68; H -2.63 -0.97 0.08; Si 1.65 1.40 1.83; Si 0.50 -1.19 2.55; Si -1.15 -2.73 0.58; N 3.01 -0.05 -1.28; Si 1.11 3.10 -0.42; H -1.97 1.44 -2.45; N -0.37 3.22 -1.23; N 1.70 -2.69 -1.48; Si -1.10 1.23 3.16"}}}, "+4": {"mean_from_its_crystal_eV": {"r²SCAN": 10.55, "r²SCAN+rVV10": 10.31, "PBEsol": 9.74}, "mean_from_the_free_atom_eV": {"r²SCAN": 2.46, "r²SCAN+rVV10": 1.74, "PBEsol": 0.27, "HSE06": 2.33, "DD-PBE0": 2.37}, "r²SCAN_lowest_sites": {"cell 1": {"from_its_crystal_eV": 11.36, "charge_correction_in_that_eV": 3.51, "film's_bonds_changed": {"broken": {"Si–N": 1}, "made": {"Si–N": 1}}, "neighbours_Å": "N 1.85, N 2.09, N 2.19, N 2.20, N 2.21, N 2.27", "guest's_Bader_charge_e": 1.39, "cell's_moment_μB": 0, "highest_filled_level": {"over_the_film's_valence_edge_eV": -1.57, "share_on_the_guest": 0.54}, "lowest_empty_level": {"over_the_film's_valence_edge_eV": -0.17, "share_on_the_guest": 0.47}, "atoms_within_3.6_Å_of_the_guest_xyz": "N -1.74 0.41 -0.47; N 1.05 1.57 -0.88; N -0.80 -1.79 -0.98; N -0.19 1.80 1.24; N 1.23 -0.95 1.57; N 1.64 -1.03 -1.17; H 1.88 1.66 -0.24; H 0.64 -1.76 1.74; H -1.22 -2.38 -0.26; Si -2.04 -0.76 -1.71; Si 1.74 0.47 -2.13; Si 2.46 -1.37 0.40; Si 0.08 2.95 -0.14; Si 0.57 -2.32 -1.89; Si -1.74 1.25 2.20; Si -2.53 1.94 -0.41; N -1.93 -0.54 2.73; Si 1.23 2.24 2.32; N -1.62 -0.03 -3.16; N -1.46 3.19 -0.78"}, "cell 2": {"from_its_crystal_eV": 11.31, "charge_correction_in_that_eV": 3.79, "film's_bonds_changed": {"broken": {"Si–H": 1}}, "neighbours_Å": "H 1.61, N 2.07, N 2.19, N 2.25, N 2.27, N 2.33, N 2.40, Si 2.42", "guest's_Bader_charge_e": 0.9, "cell's_moment_μB": 0, "lowest_empty_level": {"over_the_film's_valence_edge_eV": -0.12, "share_on_the_guest": 0.47}, "atoms_within_3.6_Å_of_the_guest_xyz": "H -0.71 -0.20 1.43; N 0.39 -1.30 -1.57; N -1.89 0.85 -0.72; N -1.40 -1.76 0.13; N 1.53 1.43 -0.88; N -0.22 2.07 1.03; N 1.68 -1.60 0.63; Si 1.82 -0.12 1.59; H -0.92 2.39 0.36; H -2.28 1.57 -0.10; Si 2.09 -1.60 -1.09; Si -2.78 -0.62 -0.14; Si -0.75 -2.71 -1.28; Si 1.15 2.87 0.25; N -1.48 -1.17 2.73; Si 1.07 1.70 -2.66; Si 0.03 -0.78 -3.27; Si -1.28 -2.57 1.76; N 1.23 -0.46 3.14; Si -1.95 1.37 -2.47; N 3.12 0.93 1.18; N -1.54 -0.15 -3.12; Si 3.40 0.96 -0.61"}, "cell 3": {"from_its_crystal_eV": 9.82, "charge_correction_in_that_eV": 3.23, "film's_bonds_changed": {"broken": {"Si–H": 1}, "made": {"Si–N": 2}}, "neighbours_Å": "H 1.60, H 1.61, N 2.10, N 2.17, N 2.17, N 2.31", "guest's_Bader_charge_e": 0.85, "cell's_moment_μB": 2.0, "guest's_Hirshfeld_moment_μB": 0.79, "atoms_within_3.6_Å_of_the_guest_xyz": "H -0.59 0.30 1.46; H 0.49 -1.54 -0.04; N -1.95 -0.75 -0.26; N 1.93 0.98 0.18; N 0.00 0.30 -2.15; N -1.33 1.78 -0.61; Si 0.49 -0.85 2.21; H -2.36 -0.78 0.66; H 1.83 1.50 1.06; H 0.83 -0.03 -2.65; Si -0.30 1.99 -2.05; Si -2.74 0.69 -0.99; Si 3.08 -0.34 0.68; N 2.24 -0.98 2.07; Si -1.96 -2.37 -0.98; Si -1.23 3.00 0.73; N -1.30 2.20 2.21; N 3.17 -1.03 -0.93; Si 2.40 2.29 -1.01; Si -1.39 -0.35 -3.17; N -1.29 -1.96 -2.60; H 0.92 -3.39 0.69"}, "cell 4": {"from_its_crystal_eV": 9.69, "charge_correction_in_that_eV": 2.85, "film's_bonds_changed": {"broken": {"Si–H": 3, "Si–N": 4}, "made": {"Si–N": 4, "Si–H": 1}}, "neighbours_Å": "H 1.58, H 1.62, N 1.96, N 2.32, Si 2.33", "guest's_Bader_charge_e": 0.17, "cell's_moment_μB": 0.0, "atoms_within_3.6_Å_of_the_guest_xyz": "H -0.68 -1.42 -0.13; H 1.22 0.11 -1.06; N -1.81 0.70 0.23; N 1.94 -0.16 1.26; Si 0.50 -0.21 2.27; Si 1.17 -1.93 -1.25; H 0.70 1.10 -2.49; N -0.23 2.89 0.98; Si -3.01 -0.58 0.39; Si -1.82 2.51 0.34; Si 2.73 1.49 1.02; N 2.81 -1.74 -0.76; N -0.36 -1.48 3.04; N 2.22 2.58 -0.22; N 0.19 0.81 -3.31; N 0.16 1.08 3.31; Si 2.91 -1.67 0.95; N -2.59 -2.06 1.29; Si -1.23 -2.57 2.15"}}}}, "doubts": ["Some of these results are doubtful; see the notes after them."], "notes_on_the_results": {"doubts": ["At charge −1, the cells' sites rank quite differently in PBEsol than in r²SCAN, so the mean there is probably too high, and its levels unsure.", "At charge 0 in cell 4, the guest binds to or undoes a flaw of the cell's own (N with 2 bonds), which may hold some of the charge, and may be rarer in a real film.", "At charge 0, the cells' sites rank quite differently in PBEsol than in r²SCAN, so the mean there is probably too high, and its levels unsure.", "At charge +1 in cell 2, the film ends 0.31 eV lower in r²SCAN once the guest is taken out again, and that gain isn't counted.", "At charge +2 in cell 2, the film ends 0.31 eV lower in r²SCAN once the guest is taken out again, and that gain isn't counted.", "At charge +2 in cell 4, the guest binds to or undoes a flaw of the cell's own (N with 2 bonds), which may hold some of the charge, and may be rarer in a real film.", "At charge +2, the cells' sites rank quite differently in PBEsol than in r²SCAN, so the mean there is probably too high, and its levels unsure.", "At charge +3 in cell 2, the film ends 0.31 eV lower in r²SCAN once the guest is taken out again, and that gain isn't counted.", "At charge +3 in cell 3, in r²SCAN, r²SCAN+rVV10, PBEsol, HSE06 and DD-PBE0, a hole lies in the film, or in a new bond between its anions.", "At charge +3 in cell 4, in r²SCAN, r²SCAN+rVV10, PBEsol, HSE06 and DD-PBE0, a hole lies in the film, or in a new bond between its anions.", "At charge +3, the cells' sites rank quite differently in HSE06 and DD-PBE0 than in r²SCAN, so the mean there is probably too high, and its levels unsure.", "At charge +4 in cell 2, the film ends 0.31 eV lower in r²SCAN once the guest is taken out again, and that gain isn't counted.", "At charge +4 in cell 3, in r²SCAN, r²SCAN+rVV10, PBEsol, HSE06 and DD-PBE0, a hole lies in the film, or in a new bond between its anions.", "At charge +4 in cell 4, in r²SCAN, r²SCAN+rVV10, PBEsol, HSE06 and DD-PBE0, a hole lies in the film, or in a new bond between its anions.", "At charge +4 in cell 4, the state in r²SCAN and r²SCAN+rVV10 has a moment of about 0 μB, but the structure was found with 2.", "At charge +4 in cell 4, the guest binds to or undoes a flaw of the cell's own (N with 2 bonds), which may hold some of the charge, and may be rarer in a real film.", "At charge +4, the cells' sites rank quite differently in PBEsol, HSE06 and DD-PBE0 than in r²SCAN, so the mean there is probably too high, and its levels unsure."]}, "run_times": ["the guest's starting places, by geometry alone, 4 runs: 11 to 14 s each on 4 vCPUs (AMD EPYC 9755).", "relaxations with a learned potential, and not DFT, 48 runs (133 atoms): 6 to 33 s each on one shared H100.", "relaxations at each charge, in r²SCAN at the searches' cutoff, in our DFT code, 4 runs (133 atoms): 269 to 305 s each on one H100.", "relaxations at each charge, in r²SCAN at the searches' cutoff, in our DFT code, 14 runs (133 atoms): 189 to 2,001 s each on 4 vCPUs (AMD EPYC 9755).", "single points in r²SCAN, then r²SCAN+rVV10, then PBEsol, with the search for lower states, in our DFT code, 28 runs (132 to 133 atoms): 40 to 393 s each on 8 vCPUs (AMD EPYC, AMD EPYC 9755).", "single points in HSE06, then DD-PBE0, with the search for lower states, in our DFT code, 4 runs (132 atoms): 13 to 18 s each on one H200.", "relaxations of the film with the guest taken out, in r²SCAN at the searches' cutoff, in our DFT code, 9 runs (132 atoms): 121 to 890 s each on 4 vCPUs (AMD EPYC 9755).", "single points in r²SCAN, with the search for lower states, in our DFT code, 9 runs (132 atoms): 34 to 289 s each on 8 vCPUs (AMD EPYC 9755).", "single points in HSE06, then DD-PBE0, with the search for lower states, in our DFT code, 24 runs (133 atoms): 26 to 48 s each on one H100.", "the free atom in r²SCAN, in our DFT code (1 atoms): 30 s on 8 vCPUs (AMD EPYC).", "the free atom in r²SCAN+rVV10, in our DFT code (1 atoms): 38 s on 8 vCPUs (AMD EPYC).", "the free atom in PBEsol, in our DFT code (1 atoms): 22 s on 8 vCPUs (AMD EPYC).", "the free atom in HSE06, in our DFT code (1 atoms): 49 s on 8 vCPUs (AMD EPYC).", "the free atom in DD-PBE0, in our DFT code (1 atoms): 103 s on 8 vCPUs (AMD EPYC 9755).", "the guest's own crystal, relaxed in r²SCAN, in our DFT code (2 atoms): 19 s on 8 vCPUs (AMD EPYC).", "the guest's own crystal, relaxed in r²SCAN+rVV10, in our DFT code (2 atoms): 22 s on 8 vCPUs (AMD EPYC).", "the guest's own crystal, relaxed in PBEsol, in our DFT code (2 atoms): 13 s on 8 vCPUs (AMD EPYC)."]}